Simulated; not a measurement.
{"formula": "CaMg8Rh4", "space_group": "I4/mmm", "property": "plasma frequency and Fermi velocity", "method": {"name": "r²SCAN", "program": "The DFT code and BoltzTraP2 26.3.1", "known_error": "In our tests on 28 metals, its plasma frequencies missed the measured ones by 13% in the median and were mostly too high, most of all in the magnets Fe and FeSn, at 1.7 and 2.6 times the measured."}, "notes": ["BoltzTraP2 interpolated the bands from 1503 irreducible k-points. The sums over the Fermi surface are at 300 K, without spin–orbit coupling. The plasma frequency is Drude's, unscreened. All electrons are taken to have one mean free path λ, which isn't calculated. Correlations that make electrons heavier are left out."], "structure": {"cell": {"a": 9.118, "c": 5.77}, "sites": [["Ca", "2a", 0, 0, 0], ["Mg", "8i", 0.3274, 0, 0], ["Mg", "8j", 0.2736, 0.5, 0], ["Rh", "8f", 0.25, 0.25, 0.25]], "relaxed_in": "r²SCAN", "starting_structure": "a calculated one from the Alexandria database"}, "values": {"plasma_frequency_eV": 4.32, "rms_fermi_velocity_1e5_m_per_s": 6.04, "resistivity_times_mean_free_path_1e-16_ohm_m2": 17.2, "lowest_plasma_frequency_eV": 3.45, "highest_plasma_frequency_eV": 4.7, "resistivity_times_mean_free_path_along_best_axis_1e-16_ohm_m2": 14.8, "resistivity_times_mean_free_path_along_worst_axis_1e-16_ohm_m2": 25.2}, "ground_state": {"method": "r²SCAN", "program": "dft", "energy_above_hull_meV_per_atom": 52, "magnetic_order": "none"}, "notes_on_the_results": {"notes": ["The plasma frequency is 4.70 eV in the ab plane and 3.45 along c, with a root mean square of 4.32. On their own k-mesh, these sums have 0.36 states per eV and atom at the Fermi level.", "The resistivity times λ is 14.8 × 10⁻¹⁶ Ω m² in the ab plane and 25.2 along c, with a harmonic mean of 17.2."]}, "run_times": {"this_property": ["r²SCAN single point with band energies (13 atoms, 180 k-points, bands at 42 k-points): 23 s on 4 vCPUs (Intel Xeon).", "r²SCAN single point with band energies, 9 runs (13 atoms, 180 k-points): from 18 s (bands at 94 k-points) to 45 s (bands at 320 k-points) on 16 vCPUs (Intel Xeon), summing to 5.1 min.", "BoltzTraP2, band interpolation and Boltzmann transport, 5 runs (13 atoms, 10 bands): from 5 s (42 irreducible k-points) to 18 s (1,503 irreducible k-points) on 4 vCPUs (AMD EPYC), summing to 42 s.", "Together these used 86 vCPU-minutes."]}}